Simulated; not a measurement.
{"formula": "ZnMo2O4", "space_group": "Fd-3m", "property": "effective masses", "method": {"name": "r²SCAN+U without spin–orbit coupling or phonons, as the bare bands' conductivity masses, averaged over each edge's carriers at 300 K", "program": "The DFT code and BoltzTraP2 26.3.1", "known_error": "We have no test on magnets, whose masses depend strongly on the functional and the U."}, "notes": ["The distance to the next band is the least at one k-point, among the states within 0.1 eV of the edge.", "The masses are averaged over magnetic domains.", "The moments are held in their order, which a real crystal may have lost at 300 K. Another order, even of nearly the same energy, can halve or double a heavy mass.", "These masses can depend strongly on the U, and with the same U two codes differed by a quarter in one of our tests. Real carriers in such a crystal may hop as small polarons, which are left out.", "The remaining notes are on the crystal's structure and ground state.", "The gap in r²SCAN+U may be too narrow, but a U on Mo or W can also open a gap in a crystal that is really a metal.", "r²SCAN+U can choose the wrong magnetic order, or give one to a crystal that really has none."], "caution": "The crystal's structure or ground state is in some doubt; see the notes after the results.", "structure": {"origin_choice": 2, "cell": {"a": 8.763}, "sites": [["Zn", "8a", 0.125, 0.125, 0.125], ["Mo", "16d", 0.5, 0.5, 0.5], ["O", "32e", 0.2558, 0.2558, 0.2558]], "relaxed_in": "r²SCAN+U (U = 2.7 eV on Mo)", "starting_structure": "a calculated one from the Materials Project"}, "values": {"electron_mass_mₑ": 0.52, "electron_density_of_states_mass_mₑ": 0.5, "effective_density_of_conduction_states_at_300_K_per_cm3": 8.9e+18, "distance_to_the_next_conduction_band_of_its_spin_eV": 0.6, "hole_mass_mₑ": 2.6, "hole_density_of_states_mass_mₑ": 2.4, "effective_density_of_valence_states_at_300_K_per_cm3": 9.4e+19, "distance_to_the_next_valence_band_of_its_spin_eV": 0.09}, "ground_state": {"method": "r²SCAN+U", "program": "dft", "energy_above_hull_meV_per_atom": 0, "magnetic_order": "antiferromagnetic"}, "notes_on_the_results": {"notes": ["The magnetic cell is twice as large as the crystal's primitive cell. That folds the bands, so the next band can be the same one, brought from another wavevector.", "The remaining notes are on the crystal's structure and ground state.", "The crystal's relaxation began in space group R-3m with 14 atoms in the primitive cell, and ended within 0.03 Å of the higher symmetry of space group Fd-3m.", "In its magnetic order, a distortion strains the crystal by up to 0.9% and shifts atoms by up to 0.04 Å, which is averaged out in the structure that is given.", "A U works against bonds between atoms of Mo or W, and favours moments in their place: in our tests with r²SCAN, it removed the pairs of MoO₂'s measured structure, and took the real La₂Mo₂O₇ from 9 to 67 meV per atom above the hull. Here such atoms have moments and lie near enough to bond, so those moments, the structure and any gap may be false, and the crystal may seem more stable than it is."]}, "run_times": {"this_property": ["r²SCAN+U single point with band energies, 6 runs (28 atoms, 108 k-points, spin-polarised): from 27 s (bands at 3 k-points) to 7.6 min (bands at 320 k-points) on 16 vCPUs, summing to 16 min.", "BoltzTraP2, band interpolation and Boltzmann transport (28 atoms, 10 bands, 206 irreducible k-points): 9 s on 4 vCPUs (AMD EPYC).", "Together these used 4.2 vCPU-hours."]}}